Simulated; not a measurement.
{"formula": "CdNiIO6", "space_group": "P-31c", "property": "Bader charges", "method": {"name": "r²SCAN, with Bader's analysis of the density", "program": "our DFT code", "known_error": "In our tests on over 100 crystals, our DFT code's and VASP's mean charges of an element differed by 0.01 e in the median, and by about 0.3 e at most, in perchlorates, where our DFT code's match a calculation with all the electrons."}, "notes": ["Sites are numbered by element in the order of the structure's list, and are given only where an element's atoms differ by 0.05 e or more.", "A range is over the atoms of one site, which the magnetic order or its distortion makes unlike.", "A Bader charge is not an oxidation state: in a salt it's usually smaller, and in an alloy it also counts how the atoms share the space.", "Our own script averages the atoms' charges, and gives any maximum of the density on a bond between two like atoms of a non-metal or metalloid to those atoms.", "The values leave out spin–orbit coupling.", "The remaining notes are on the crystal's structure and ground state.", "r²SCAN can choose the wrong magnetic order, or give one to a crystal that really has none."], "caution": "The crystal's structure or ground state is in some doubt; see the notes after the results.", "structure": {"cell": {"a": 5.04, "c": 9.725}, "sites": [["Cd", "2b", 0, 0, 0], ["Ni", "2c", "1/3", "2/3", 0.25], ["I", "2d", "2/3", "1/3", 0.25], ["O", "12i", 0.008, 0.3725, 0.6415]], "relaxed_in": "r²SCAN", "starting_structure": "a calculated one from the Alexandria database"}, "values": {"mean_charges_e": {"Cd": 1.47, "Ni": 1.48, "I": 3.59, "O": -1.09}, "charges_of_unlike_sites_e": {"O": {"from": -1.13, "to": -1.06}}, "mean_basin_volumes_Å3": {"Cd": 14.4, "Ni": 7.4, "I": 8.6, "O": 12.7}}, "ground_state": {"method": "r²SCAN", "program": "our DFT code", "energy_above_hull_meV_per_atom": 0, "magnetic_order": "antiferromagnetic", "kind_of_order_is_decided_in_this_method": false}, "notes_on_the_results": {"notes": ["The remaining notes are on the crystal's structure and ground state.", "In its magnetic order, a distortion strains the crystal by up to 2.0% and shifts atoms by up to 0.08 Å, which is averaged out in the structure that is given.", "Without a U, the gap in r²SCAN of a compound with moments on an open d shell can be several times too narrow."]}, "run_times": {"this_property": ["Our DFT code, r²SCAN single point with Bader charges (36 atoms, 300 k-points, spin-polarised): 12 min on 16 vCPUs (Intel Xeon)."]}}